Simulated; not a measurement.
{"property": "core-level binding energies and their shifts (XPS)", "surface": "bare Ru(0001)", "species": "CCTBA (dicobalt hexacarbonyl tert-butylacetylene), adsorbed whole. 5 of its C are each bonded to 3 Ru of the surface; 2 of its Co are each bonded to 2 Ru of the surface; 4 of its O are each bonded to 1 Ru of the surface; 1 of its H is bonded to 1 Ru of the surface. Within the adsorbate 2 Co–C bonds opened.", "structure_from": "r²SCAN+rVV10 in our DFT code relaxed it, after a search with a learned potential. It's the lowest structure found in which the adsorbate stays whole, and its reactions, which may lead lower, weren't searched for. In that functional it lies at -7.29 eV from the clean slab and the free adsorbate.", "series": ["Core levels after adsorption of CCTBA on the close-packed faces of bare metals, changing the metal", "Core levels after adsorption of CCTBA on the metals, nitrides and oxides that meet in selective deposition, changing the surface", "Core levels after adsorption of CCTBA on Ru(0001), changing how the surface is ended"], "slab": "The slab was cut from the bulk crystal, with 4 atomic layers. The lowest 2 are held at the bulk's places. Its pattern was then repeated in a wider cell. Here its cell has 100 Ru, 12 C, 2 Co, 6 O and 10 H in all, on 1.57 nm², which makes 0.63 of the added species per nm².", "definition": "A binding energy is the energy that takes one electron out of that atom's core shell, with the other electrons relaxed and the nuclei held, as in the main line of an X-ray photoelectron spectrum (XPS). It counts from the Fermi level. For a shift from a gas, the clean face's work function is added. A shift is this line less the other, so that a positive one is a higher binding energy. Its initial-state part is the change in the depth of the shell's Kohn–Sham level without a hole, and its final-state part is the rest, which is negative where the hole is better screened. Satellites, multiplets and vibrations are left out.", "method": "Plane-wave PAW DFT in VASP 6.6.1, in r²SCAN, RPBE and PBEsol, all on that one structure, with a cutoff of 450 eV, real-space projectors, Gaussian smearing of 0.15 eV, a shifted 3×3 mesh, and the Coulomb kernel cut off across the vacuum. The PAW files are Ru, C, Co, O and H. Each energy is the difference of two self-consistent total energies, with and without the hole (ΔSCF). The hole is spherical and has no spin, and the rest of the core is frozen. The runs have no spin. The electron goes to the Fermi level. Our own classical correction, for a charge and its mirror image with the calculated dipole, takes out the repulsion of the hole's periodic images. Charges are Bader's, from critic2, and count the hole's own. They're only a rough guide to a shift, since a hole makes its atom's basin swell, and the border between two atoms of one element moves easily. So a species' gain of Bader electrons overstates what the hole draws from the slab, most of all where its atom is bonded to the surface. A bond here is a distance within about 0.4 Å of the sum of two covalent radii.", "scale": "The calculation gives only differences, so each functional is made to match one measured line of each element, which no shift depends on: Co 2p3/2 at 778.06 eV from the Fermi level in CoTe₂ (as given by Shelke et al., 2025); O 1s at 539.9 eV in H2O gas (as given by Ozaki et al., 2016); C 1s at 290.84 eV in CH4 gas (as given by Wang and Chong, 2025); Ru 3d5/2 at 280 eV from the Fermi level in ruthenium (as given by the X-Ray Data Booklet).", "known_errors": "Our lab check was on faces of metals, clean and with atoms or small molecules. r²SCAN missed 19 measured shifts of the substrate's own top atoms by 0.07 eV on average, or 20% of their mean size (RPBE by 0.06 eV and PBEsol by 0.06 eV), and by 0.1 at most, and had the right sign in 15 of the 15 of 0.2 eV or more. It missed 34 binding energies by 0.20 eV on average, or 0.05% (RPBE by 0.26 eV and PBEsol by 0.27 eV), and by 0.7 at most. In a change of those from one species or surface to another it missed by 0.29 eV, or 23% of the changes' mean size. That met our own marks. It had no case like this one, with such a species on this sort of substrate, so these values' errors may be larger. A transition metal's own line in a compound is less sure: r²SCAN missed 6 measured shifts of Ti, Cr, Fe and Co between gases by 0.45 eV on average, or 18% (HSE06 by 0.30 eV). The scale of Co is set in a metallic crystal, and carries over to other materials less well. On such scales r²SCAN's binding energies of gases were off from measurements by -0.1 to +0.1 eV for Sn, -1.2 to -0.3 eV for Ti, -1.1 to -0.3 eV for Cr, +0.3 to +0.4 eV for Fe and +0.2 to +0.9 eV for Co (at most 0.3%), and no other element was tested. A distance between such a line and another element's has that error too, and shifts between like compounds should be surer. On the molecules by which we chose the PAW files, r²SCAN's shifts differed on average from those of all-electron PySCF, whose whole core relaxes, by 0.04 eV for Co (5%; 2 molecules; 0.17 eV in the final-state part alone), 0.03 eV for O (2%; 8 molecules; 0.05 eV in the final-state part alone), 0.05 eV for C (1%; 10 molecules; 0.03 eV in the final-state part alone) and 0.34 eV for Ru (5%; 3 molecules; 0.07 eV in the final-state part alone). In tests on Al, Cu or Ru, a line moved by 0.02 eV on average and 0.07 at most with the holes twice as far apart, at the same coverage (6 holes, in PBEsol); by 0.01 eV on average and 0.02 at most with a finer k-mesh (6 holes, in PBEsol); by 0.04 eV on average and 0.14 at most with a cutoff of 600 eV and exact projectors (6 holes, in r²SCAN). At the top of a tall species the holes' distance moved one by 0.11 eV. No thicker slab of a metal was tested. No shift of a surface species from a free molecule was checked against measurements, and such a one also has the error of the face's vacuum level. The lines are for this coverage, and include the field of the species in the other cells. In three PBEsol tests outside metals, a quarter of the coverage moved a line by 0.14 to 0.37 eV, or 14 to 27% of the species' change to the vacuum level. A line also depends on its structure: bonds 0.02 Å shorter moved one molecule's Hf 4f by 0.22 eV.", "doubts_on_the_structure": ["It counts as whole, but has 2 Co–C bonds stretched by over 18%, and so has gone part of the way to a reaction."], "not_calculated": "The lines of 2 further sorts of atom in or beside the species.", "substrate": {"about": "Its own lines are of a hole in a supercell of 96 atoms of the bulk crystal, at the slab's calculated lattice. The scales' crystals have lattices of their own, so even a pure metal's line can differ a little from the one that sets its scale.", "binding_energy_eV": {"Ru 3d5/2": {"r²SCAN": 279.99, "RPBE": 280.0, "PBEsol": 279.99}}, "clean_face's_work_function_eV": {"r²SCAN": 5.05, "RPBE": 4.87, "PBEsol": 5.17}, "work_function_with_the_species_in_r²SCAN_eV": 5.12}, "lines": [{"line": "Co 2p3/2", "atom": "Co1", "which_is": "Co in CCTBA, bonded to 4 C and Co, and to 2 Ru of the surface", "atoms_like_it_with_itself": 2, "bond_lengths_ang": {"C": [1.75, 1.82, 1.89, 2.01], "Co": [2.63], "surface Ru": [2.58, 2.63]}, "height_over_the_clean_face's_outermost_heavy_atom_ang": 2.3, "binding_energy_eV": {"r²SCAN": 779.2, "RPBE": 779.25, "PBEsol": 779.25}, "shifts": [{"from": "free CCTBA's Co bonded to 5 C and Co", "eV": {"r²SCAN": -2.62, "RPBE": -2.62, "PBEsol": -2.44}, "initial-state_part_in_r²SCAN_eV": -0.36, "final-state_part_in_r²SCAN_eV": -2.26}], "in_r²SCAN": {"bader_charge_without_and_with_the_hole_e": [0.53, 0.37], "species'_gain_of_bader_electrons_with_the_hole": 0.97, "correction_for_the_hole's_images_already_included_eV": 0.0}}, {"line": "O 1s", "atom": "O2", "which_is": "O in CCTBA, bonded to C, and to Ru of the surface", "atoms_like_it_with_itself": 4, "bond_lengths_ang": {"C": [1.24], "surface Ru": [2.15]}, "height_over_the_clean_face's_outermost_heavy_atom_ang": 2.1, "binding_energy_eV": {"r²SCAN": 530.73, "RPBE": 530.75, "PBEsol": 530.9}, "shifts": [{"from": "free CCTBA's O bonded to C", "eV": {"r²SCAN": -3.74, "RPBE": -3.69, "PBEsol": -3.47}, "initial-state_part_in_r²SCAN_eV": -0.72, "final-state_part_in_r²SCAN_eV": -3.02}], "in_r²SCAN": {"bader_charge_without_and_with_the_hole_e": [-1.1, -0.74], "species'_gain_of_bader_electrons_with_the_hole": 0.88, "range_of_the_like_atoms'_initial-state_shifts_from_this_one_eV": [-0.01, 0.13], "correction_for_the_hole's_images_already_included_eV": 0.0}}, {"line": "C 1s", "atom": "C3", "which_is": "C in CCTBA, bonded to O and Co, and to 3 Ru of the surface", "atoms_like_it_with_itself": 4, "bond_lengths_ang": {"O": [1.24], "Co": [1.89], "surface Ru": [2.12, 2.16, 2.21]}, "height_over_the_clean_face's_outermost_heavy_atom_ang": 1.6, "binding_energy_eV": {"r²SCAN": 285.25, "RPBE": 285.26, "PBEsol": 285.46}, "shifts": [{"from": "free CCTBA's C bonded to O and Co (the mean of 6 such atoms, at 293.23 eV in r²SCAN, which lie from 293.15 to 293.38)", "eV": {"r²SCAN": -2.94, "RPBE": -2.77, "PBEsol": -2.61}, "initial-state_part_in_r²SCAN_eV": 0.15, "final-state_part_in_r²SCAN_eV": -3.09}], "in_r²SCAN": {"bader_charge_without_and_with_the_hole_e": [0.48, -0.23], "species'_gain_of_bader_electrons_with_the_hole": 1.11, "range_of_the_like_atoms'_initial-state_shifts_from_this_one_eV": [-0.01, 0.06], "correction_for_the_hole's_images_already_included_eV": 0.0}}, {"line": "C 1s", "atom": "C4", "which_is": "C in CCTBA, bonded to H and C, and to 3 Ru of the surface", "atoms_like_it_with_itself": 1, "bond_lengths_ang": {"H": [1.18], "C": [1.43], "surface Ru": [2.07, 2.08, 2.26]}, "height_over_the_clean_face's_outermost_heavy_atom_ang": 1.6, "binding_energy_eV": {"r²SCAN": 283.98, "RPBE": 284.07, "PBEsol": 284.22}, "shifts": [{"from": "free CCTBA's C bonded to H, C and 2 Co", "eV": {"r²SCAN": -1.16, "RPBE": -1.15, "PBEsol": -0.98}, "initial-state_part_in_r²SCAN_eV": 1.14, "final-state_part_in_r²SCAN_eV": -2.3}], "in_r²SCAN": {"bader_charge_without_and_with_the_hole_e": [-0.43, -1.1], "species'_gain_of_bader_electrons_with_the_hole": 1.06, "correction_for_the_hole's_images_already_included_eV": 0.0}}, {"line": "O 1s", "atom": "O5", "which_is": "O in CCTBA, bonded to C", "atoms_like_it_with_itself": 2, "bond_lengths_ang": {"C": [1.14]}, "height_over_the_clean_face's_outermost_heavy_atom_ang": 4.7, "doubt": "The hole draws much of an electron from the slab, although it lies over 4 Å above the surface. That state may be weak in a spectrum, whose main line would then lie higher.", "binding_energy_eV": {"r²SCAN": 532.44, "RPBE": 532.37, "PBEsol": 532.43}, "shifts": [{"from": "free CCTBA's O bonded to C", "eV": {"r²SCAN": -2.03, "RPBE": -2.08, "PBEsol": -1.94}, "initial-state_part_in_r²SCAN_eV": -0.05, "final-state_part_in_r²SCAN_eV": -1.98}], "in_r²SCAN": {"bader_charge_without_and_with_the_hole_e": [-1.14, -0.71], "species'_gain_of_bader_electrons_with_the_hole": 0.89, "correction_for_the_hole's_images_already_included_eV": -0.02}}, {"line": "C 1s", "atom": "C6", "which_is": "C in CCTBA, bonded to 2 C and 2 Co", "atoms_like_it_with_itself": 1, "bond_lengths_ang": {"C": [1.43, 1.54], "Co": [1.99, 2.01]}, "height_over_the_clean_face's_outermost_heavy_atom_ang": 2.8, "binding_energy_eV": {"r²SCAN": 283.22, "RPBE": 283.33, "PBEsol": 283.54}, "shifts": [{"from": "free CCTBA's C bonded to 2 C and 2 Co", "eV": {"r²SCAN": -2.06, "RPBE": -2.03, "PBEsol": -1.85}, "initial-state_part_in_r²SCAN_eV": 0.35, "final-state_part_in_r²SCAN_eV": -2.41}], "in_r²SCAN": {"bader_charge_without_and_with_the_hole_e": [-0.22, -1.06], "species'_gain_of_bader_electrons_with_the_hole": 0.93, "correction_for_the_hole's_images_already_included_eV": 0.0}}, {"line": "C 1s", "atom": "C7", "which_is": "C in CCTBA, bonded to O and Co", "atoms_like_it_with_itself": 2, "bond_lengths_ang": {"O": [1.14], "Co": [1.75]}, "height_over_the_clean_face's_outermost_heavy_atom_ang": 3.8, "binding_energy_eV": {"r²SCAN": 285.9, "RPBE": 285.7, "PBEsol": 285.9}, "shifts": [{"from": "free CCTBA's C bonded to O and Co (the mean of 6 such atoms, at 293.23 eV in r²SCAN, which lie from 293.15 to 293.38)", "eV": {"r²SCAN": -2.29, "RPBE": -2.33, "PBEsol": -2.17}, "initial-state_part_in_r²SCAN_eV": -0.09, "final-state_part_in_r²SCAN_eV": -2.2}], "in_r²SCAN": {"bader_charge_without_and_with_the_hole_e": [1.02, 0.4], "species'_gain_of_bader_electrons_with_the_hole": 0.95, "correction_for_the_hole's_images_already_included_eV": 0.0}}, {"line": "C 1s", "atom": "C8", "which_is": "C in CCTBA, bonded to 3 H and C", "atoms_like_it_with_itself": 3, "bond_lengths_ang": {"H": [1.09, 1.09, 1.09], "C": [1.54]}, "height_over_the_clean_face's_outermost_heavy_atom_ang": 4.1, "doubt": "The hole draws much of an electron from the slab, although it lies over 4 Å above the surface. That state may be weak in a spectrum, whose main line would then lie higher.", "binding_energy_eV": {"r²SCAN": 283.93, "RPBE": 284.01, "PBEsol": 283.92}, "shifts": [{"from": "free CCTBA's C bonded to 3 H and C", "eV": {"r²SCAN": -1.5, "RPBE": -1.52, "PBEsol": -1.4}, "initial-state_part_in_r²SCAN_eV": 0.05, "final-state_part_in_r²SCAN_eV": -1.55}], "in_r²SCAN": {"bader_charge_without_and_with_the_hole_e": [0.03, -1.1], "species'_gain_of_bader_electrons_with_the_hole": 0.69, "range_of_the_like_atoms'_initial-state_shifts_from_this_one_eV": [-0.18, 0.0], "correction_for_the_hole's_images_already_included_eV": -0.08}}, {"line": "Ru 3d5/2", "atom": "Ru9", "which_is": "surface Ru bonded to 9 Ru, and to 2 C and 2 Co of the species", "atoms_like_it_with_itself": 1, "bond_lengths_ang": {"Ru": "2.70 to 2.77", "species C": [2.16, 2.16], "species Co": [2.63, 2.63]}, "height_over_the_clean_face's_outermost_heavy_atom_ang": 0.2, "binding_energy_eV": {"r²SCAN": 279.84, "RPBE": 279.87, "PBEsol": 279.87}, "shifts": [{"from": "the substrate's own line", "eV": {"r²SCAN": -0.15, "RPBE": -0.13, "PBEsol": -0.13}, "initial-state_part_in_r²SCAN_eV": -0.16, "final-state_part_in_r²SCAN_eV": 0.01}], "in_r²SCAN": {"bader_charge_without_and_with_the_hole_e": [0.13, -0.17], "correction_for_the_hole's_images_already_included_eV": 0.0}}, {"line": "Ru 3d5/2", "atom": "Ru10", "which_is": "surface Ru bonded to 9 Ru, and to 2 C and Co of the species", "atoms_like_it_with_itself": 2, "bond_lengths_ang": {"Ru": "2.64 to 2.77", "species C": [2.07, 2.17], "species Co": [2.58]}, "height_over_the_clean_face's_outermost_heavy_atom_ang": 0.1, "binding_energy_eV": {"r²SCAN": 279.84, "RPBE": 279.86, "PBEsol": 279.86}, "shifts": [{"from": "the substrate's own line", "eV": {"r²SCAN": -0.16, "RPBE": -0.13, "PBEsol": -0.14}, "initial-state_part_in_r²SCAN_eV": -0.19, "final-state_part_in_r²SCAN_eV": 0.03}], "in_r²SCAN": {"bader_charge_without_and_with_the_hole_e": [0.16, -0.16], "correction_for_the_hole's_images_already_included_eV": 0.0}}, {"line": "Ru 3d5/2", "atom": "Ru11", "which_is": "surface Ru bonded to 9 Ru, and to O and C of the species", "atoms_like_it_with_itself": 4, "bond_lengths_ang": {"Ru": "2.56 to 2.77", "species O": [2.15], "species C": [2.16]}, "height_over_the_clean_face's_outermost_heavy_atom_ang": 0.0, "binding_energy_eV": {"r²SCAN": 279.88, "RPBE": 279.88, "PBEsol": 279.89}, "shifts": [{"from": "the substrate's own line", "eV": {"r²SCAN": -0.11, "RPBE": -0.11, "PBEsol": -0.1}, "initial-state_part_in_r²SCAN_eV": -0.1, "final-state_part_in_r²SCAN_eV": -0.01}], "in_r²SCAN": {"bader_charge_without_and_with_the_hole_e": [0.17, -0.13], "correction_for_the_hole's_images_already_included_eV": 0.0}}, {"line": "Ru 3d5/2", "atom": "Ru12", "which_is": "surface Ru bonded to 9 Ru, and to 2 C of the species", "atoms_like_it_with_itself": 2, "bond_lengths_ang": {"Ru": "2.68 to 2.77", "species C": [2.12, 2.28]}, "height_over_the_clean_face's_outermost_heavy_atom_ang": 0.2, "binding_energy_eV": {"r²SCAN": 279.72, "RPBE": 279.74, "PBEsol": 279.74}, "shifts": [{"from": "the substrate's own line", "eV": {"r²SCAN": -0.28, "RPBE": -0.26, "PBEsol": -0.25}, "initial-state_part_in_r²SCAN_eV": -0.27, "final-state_part_in_r²SCAN_eV": -0.01}], "in_r²SCAN": {"bader_charge_without_and_with_the_hole_e": [0.14, -0.16], "correction_for_the_hole's_images_already_included_eV": 0.0}}], "agreement_of_the_functionals": {"shifts_whose_sign_they_agree_on": 12, "shifts_whose_sign_they_disagree_on": 0, "their_mean_span": "0.14 eV, or 9% of the shifts' mean size"}, "clean_face's_top_atoms'_binding_energies_in_r²SCAN_eV": ["Ru bonded to 9 Ru, 0.0 Å deep: 279.65", "Ru bonded to 12 Ru, 2.0 Å deep: 280.16"], "structure": {"about": "In Å, with z along the outward normal. The atoms with lines are numbered, and the rest of the species and the slab's nearest atoms follow.", "cell_ang": [[13.485, 0.0, 0.0], [-6.743, 11.678, 0.0], [0.0, 0.0, 23.0]], "atoms": ["Co1 0.00 0.00 0.00", "O2 -2.57 -1.34 -0.14", "C3 -1.58 -0.79 -0.67", "C4 2.50 -0.06 -0.66", "O5 1.04 -3.75 2.46", "C6 1.87 -0.47 0.56", "C7 1.17 -3.08 1.55", "C8 4.02 -0.55 1.85", "Ru9 -0.16 -1.60 -2.08", "Ru10 1.27 0.76 -2.11", "Ru11 -0.14 3.15 -2.24", "Ru12 -1.50 0.78 -2.09", "C 2.53 1.47 1.98", "C 2.56 -0.07 1.88", "C 1.92 -0.66 3.13", "C -0.69 0.35 1.56", "O -1.26 0.65 2.51", "C 0.00 1.71 -0.63", "O -0.02 2.84 -0.12", "Co 1.30 -2.29 0.00", "C 2.78 -3.15 -0.62", "O 3.75 -3.73 -0.10", "C -0.18 -3.25 -0.69", "O -1.14 -3.83 -0.15", "H 3.13 1.79 2.83", "H 1.52 1.85 2.11", "H 2.95 1.95 1.09", "H 4.62 -0.04 1.08", "H 4.49 -0.35 2.81", "H 4.07 -1.63 1.66", "H 0.83 -0.64 3.11", "H 2.24 -1.68 3.30", "H 2.24 -0.08 4.00", "H 3.49 0.54 -0.42", "Ru 3.91 0.75 -2.23", "Ru 2.61 -1.55 -2.10", "Ru 1.24 -3.96 -2.09", "Ru 3.97 -3.96 -2.23", "Ru -1.52 -3.98 -2.26", "Ru -2.90 -1.59 -2.25", "Ru 1.21 3.86 -4.30", "Ru -1.49 3.87 -4.30", "Ru -1.48 5.42 -2.27", "Ru -0.14 1.53 -4.34", "Ru 2.56 1.53 -4.32", "Ru 1.24 5.44 -2.26", "Ru 1.21 -0.81 -4.28", "Ru -2.82 1.53 -4.30", "Ru -2.86 3.10 -2.26", "Ru -0.11 -3.14 -4.31", "Ru -1.47 -0.79 -4.31", "Ru 2.60 3.13 -2.26", "Ru -4.21 0.77 -2.26", "Ru 5.32 -1.58 -2.26", "Ru -6.87 5.38 -2.26", "Ru -4.18 5.39 -2.26"]}, "run_times": ["the ground state of a slab in VASP, in PBEsol and then RPBE and then r²SCAN (130 atoms): 3,779 s on 16 vCPUs (AMD EPYC).", "a core hole of a slab in VASP, in PBEsol and then RPBE and then r²SCAN, 12 runs (130 atoms): 4,075 to 8,547 s each on 16 vCPUs (AMD EPYC)."]}